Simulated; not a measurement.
{"formula": "Cs3NaV2Br9", "space_group": "C2/m", "property": "magnetic ground state among collinear orders", "method": {"name": "r²SCAN+U+rVV10 (U = 1 eV on V)", "program": "dft", "known_error": "On oxides and halides with a U in our tests, it told rightly whether a magnet has a net moment or is an antiferromagnet in 158 of 184, missed measured ordered moments by 0.3 μB on average, and gave an order to 10 of 11 that really have none. Its competing phases and elements may have used any of our builds. Put on one zero, their energies agreed within 0.13 meV per atom in nine of ten, but about one magnetic run in fifty ended in another state."}, "notes": ["The moments are spins alone, and a site's is that within a sphere whose radius is about 0.4 of its atom's shortest bond.", "A label such as Br1 counts that element's sites, in the structure's order.", "In our tests on five chlorides and bromides, the gap in r²SCAN with a U was up to 1.5 eV too narrow.", "With a U, an order of the d orbitals can distort a crystal far more than it really does."], "caution": "Some of these results are doubtful; see the notes after them.", "structure": {"cell": {"a": 13.07, "b": 7.619, "c": 9.347, "beta": 90.5}, "sites": [["Cs", "2a", 0, 0, 0], ["Cs", "4i", 0.3328, 0, 0.3395], ["Na", "2c", 0, 0, 0.5], ["V", "4i", 0.335, 0, 0.8352], ["Br", "2b", 0, 0.5, 0], ["Br", "4e", 0.25, 0.25, 0], ["Br", "4i", 0.1742, 0, 0.6828], ["Br", "8j", 0.0866, 0.2606, 0.3193]], "relaxed_in": "r²SCAN+U+rVV10 (U = 1 eV on V)", "starting_structure": "a calculated one from the Alexandria database"}, "values": {"magnetic_order": "antiferromagnetic", "kind_of_order_is_decided_in_this_method": true, "net_moment_μB_per_formula_unit": 0.0, "site_moments_μB": {"V": [2.22, -2.22], "Br1": [0.03, -0.03]}, "list_of_orders": [{"order": "spins opposed in 1/3 of the V–V pairs at 5.36 Å and 2/3 at 7.64 Å", "energy_meV_per_magnetic_atom": -2.1}, {"order": "the ground state's order (spins opposed in 2/3 of the V–V pairs at 5.36 Å and 1/3 at 7.64 Å)", "energy_meV_per_magnetic_atom": -0.7}, {"order": "spins opposed in 1/3 of the V–V pairs at 5.36 Å and 1/3 at 7.64 Å", "energy_meV_per_magnetic_atom": -0.1}, {"order": "parallel spins", "energy_meV_per_magnetic_atom": 0}, {"order": "spins opposed in all of the V–V pairs at 5.36 Å and none at 7.64 Å", "energy_meV_per_magnetic_atom": 14.3}]}, "ground_state": {"method": "r²SCAN+U+rVV10", "program": "dft", "energy_above_hull_meV_per_atom": 41}, "notes_on_the_results": {"notes": ["By their coarse meshes of k-points, the list's energies can be several meV off.", "The crystal's relaxation began in space group P-3m1 with 15 atoms in the primitive cell, and didn't keep that symmetry.", "Spins are parallel out to 5.28 Å, and opposed in all of the V–V pairs at 5.39 Å and in all at 7.56 Å. The pairs that Br bridges at over 140° are V–Br–V at 5.28 Å (180°), all parallel; and V–Br–V at 5.39 Å (180°), all opposed.", "This is the lowest state found from 11 collinear starts. The list's distances and energies, per V, are from rougher runs with fewer k-points, on the structure relaxed from parallel spins. With the two compared states relaxed and with the full k-points, this state lies 5.5 meV per V below parallel spins. The order that is lowest in the list ends 1.2 meV per V above this one. The list leaves out further states, from +0.6 up.", "The electrons with a U may settle in several states, and this is the lowest that a search found in this cell. The orbitals with a U have less symmetry than the starting structure, and the atoms were free to follow."]}}